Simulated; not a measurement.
{"formula": "NaSrBeF5", "space_group": "C2/c", "property": "relaxed structure and formation energy", "method": {"name": "r²SCAN", "program": "dft", "known_error": "On oxides and halides in our tests, it missed measured formation enthalpies by 0.07 eV per atom and volumes by 1% on average. Its competing phases and elements may have used any of our builds. Put on one zero, their energies agreed within 0.13 meV per atom in nine of ten, but about one magnetic run in fifty ended in another state."}, "notes": ["The hull is built from a list of measured and predicted phases of these elements, in the same method. Most of those were relaxed by a learned potential and then loosely by DFT, which in a few left the potential's cell as it was.", "A label such as F1 counts that element's sites, in the structure's order.", "The formation energy is relative to bcc Na, fcc Sr (ferromagnetic in r²SCAN, unlike the real metal; the moments lower that metal by about 8 meV per Sr atom), hcp Be and F₂ molecules.", "Our list of phases has no other structure of this formula, so none was compared.", "The gap of a halide in r²SCAN is typically 25 to 35% too narrow, by our tests."], "values": {"formation_energy_eV_per_atom": -3.614, "energy_above_hull_meV_per_atom": 76, "cohesive_energy_eV_per_atom": 5.0, "band_gap_eV": 7.19, "gap_is_direct": true, "least_direct_gap_eV": 7.19, "density_g_per_cm3": 3.33, "volume_Å3_per_atom": 13.39, "magnetic_order": "none", "dimensions_of_bonding": 3, "is_polar": false, "nearest_neighbours_Å": {"Be–F": 1.54, "Na–F": 2.05, "Sr–F": 2.26}, "neighbours": {"Na": "6 F (2 at 2.05, 2 at 2.33 and 2 at 2.59 Å, the nearest two 180° apart) [NaF₆ octahedron, uneven bonds, angles 81 to 99°]", "Sr": "9 F at 2.26 to 3.02 Å", "Be": "4 F (2 at 1.54 and 2 at 1.58 Å) [BeF₄ tetrahedron, angles 105 to 115°]", "F1": "2 Na at 2.05 Å (116° apart) and 1 Sr at 2.26 Å", "F2": "1 Be at 1.58 Å, 2 Sr at 2.59 and 2.71 Å and 1 Na at 2.59 Å", "F3": "1 Be at 1.54 Å, 1 Na at 2.33 Å and 2 Sr at 2.47 and 3.02 Å"}, "shortest_distances_of_other_pairs_Å": {"Sr–Be": 3.22, "Na–Be": 3.39, "Na–Na": 3.48, "Na–Sr": 3.62}, "lowest_mixture_of_other_formulas": [{"formula": "Na2BeF4", "space_group": "Pnma", "share_of_atoms": 0.438, "formation_energy_eV_per_atom": -3.252, "structure_is_from": "the Materials Project"}, {"formula": "SrBeF4", "space_group": "P2_1/c", "share_of_atoms": 0.375, "formation_energy_eV_per_atom": -3.927, "structure_is_by_analogy": true}, {"formula": "SrF2", "space_group": "Fm-3m", "share_of_atoms": 0.188, "formation_energy_eV_per_atom": -4.24, "structure_is_from": "the Materials Project"}], "energy_above_that_mixture_meV_per_atom": 76}, "structure": {"cell": {"a": 6.775, "b": 9.474, "c": 6.956, "beta": 106.33}, "sites": [["Na", "4a", 0, 0, 0], ["Sr", "4e", 0, 0.3536, 0.25], ["Be", "4e", 0, 0.6934, 0.25], ["F", "4e", 0, 0.1147, 0.25], ["F", "8f", 0.126, 0.4076, 0.9209], ["F", "8f", 0.1325, 0.2116, 0.655]], "relaxed_in": "r²SCAN", "before_relaxation": {"source": "a calculated one from the Alexandria database", "space_group": "C2/c", "cell": {"a": 6.966, "b": 9.517, "c": 7.118, "beta": 102.81}, "sites": [["Na", "4a", 0, 0, 0], ["Sr", "4e", 0, 0.3618, 0.25], ["Be", "4e", 0, 0.707, 0.25], ["F", "4e", 0, 0.1205, 0.25], ["F", "8f", 0.1037, 0.3952, 0.9188], ["F", "8f", 0.145, 0.1956, 0.672]]}}, "notes_on_the_results": {"notes": ["DFT reaches this structure both by itself and after a learned potential has taken the relaxation's first steps. No distortion of lower symmetry was looked for, except any that an order of spins or orbitals brings, so the crystal may be unstable against one.", "Through its 6 F, Na shares edges with 4 Sr, and corners with 2 Na (Na–F–Na 116°), 2 Sr and 4 Be. Through its 9 F, Sr shares edges with 4 Na, 4 Sr and 3 Be, and corners with 2 Na and 2 Be. Through its 4 F, Be shares edges with 3 Sr, and corners with 4 Na and 2 Sr.", "No moments survive from a start with parallel spins.", "The band gap is direct, at Γ."]}, "run_times": {"relaxation_and_ground_state": ["The learned potential PET-MAD, first guess at the structure, which DFT may not use (16 atoms): 12 s on 4 vCPUs (AMD EPYC).", "r²SCAN single point, 2 runs (16 atoms, 45 k-points, spin-polarised): 11 to 12 s each on 4 vCPUs (Intel Xeon).", "r²SCAN single point (16 atoms, 192 k-points): 8 s on 16 vCPUs (Intel Xeon).", "r²SCAN relaxation (16 atoms, 45 k-points, 6 steps): 7 s on 16 vCPUs (Intel Xeon).", "r²SCAN relaxation, 2 runs (16 atoms): 10 s (30 k-points, 2 steps) and 14 s (24 k-points, 8 steps) on 4 vCPUs (Intel Xeon).", "r²SCAN single point with band energies (16 atoms, 45 k-points, bands at 106 k-points): 9 s on 16 vCPUs (Intel Xeon).", "r²SCAN single point with band energies (16 atoms, 45 k-points, bands at 5 k-points): 10 s on 4 vCPUs (Intel Xeon).", "Together these used 11 vCPU-minutes."]}}